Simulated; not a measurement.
{"formula": "Zr3WMn8", "space_group": "P1", "property": "relaxed structure and formation energy", "method": {"name": "r²SCAN", "program": "dft", "known_error": "On magnetic metals in our tests, it missed measured formation enthalpies by 0.08 eV per atom and volumes by 2% on average. Its competing phases and elements may have used any of our builds. Put on one zero, their energies agreed within 0.13 meV per atom in nine of ten, but about one magnetic run in fifty ended in another state."}, "notes": ["A learned potential took the relaxation's first steps, and DFT finished it. No distortion of lower symmetry was looked for, except any that an order of spins or orbitals brings, so the crystal may be unstable against one.", "The values with spin–orbit coupling rest on a further run, with no atom moved and the spins started along c. All the others leave it out.", "The hull is built from a list of measured and predicted phases of these elements, in the same method. Most of those were relaxed by a learned potential and then loosely by DFT, which in a few left the potential's cell as it was.", "In our tests the cohesive energies of 22 transition metals missed by 0.4 eV per atom on average, and a compound carries its elements' errors in proportion.", "The states at the Fermi level are averaged over about 0.1 eV.", "A label such as Zr1 counts that element's sites, in the structure's order.", "The formation energy is relative to ω-Zr (lower in r²SCAN than its usual form), bcc W and antiferromagnetic δ-Mn (lower in r²SCAN than its usual form).", "Our list of phases has no other structure of this formula, so none was compared.", "A non-collinear magnetic order, of which none was calculated, may be lower.", "r²SCAN can give a metal moments that are too large, or that the real one lacks, and can choose the wrong order.", "r²SCAN's large moments on Mn made several metals' volumes over 5% too large in our tests."], "caution": "Some of these results are doubtful; see the notes after them.", "values": {"formation_energy_eV_per_atom": -0.038, "energy_above_hull_meV_per_atom": 90, "cohesive_energy_eV_per_atom": 4.28, "band_gap_eV": 0.0, "states_at_fermi_level_per_eV_per_atom": 0.86, "unenhanced_sommerfeld_coefficient_mJ_per_K2_per_mol_of_atoms": 2.02, "density_g_per_cm3": 7.87, "volume_Å3_per_atom": 15.78, "magnetic_order": "ferrimagnetic", "kind_of_order_is_decided_in_this_method": false, "net_moment_μB_per_formula_unit": 4.8, "formation_energy_with_spin_orbit_eV_per_atom": -0.037, "band_gap_with_spin_orbit_eV": 0.0, "states_at_fermi_level_with_spin_orbit_per_eV_per_atom": 0.86, "dimensions_of_bonding": 3, "is_polar": true, "nearest_neighbours_Å": {"Mn–Mn": 2.46, "W–Mn": 2.83, "Zr–Mn": 2.87}, "neighbours": {"Zr1": "12 Mn at 2.87 to 3.06 Å, 3 W (1 at 3.08, 1 at 3.09 and 1 at 3.15 Å) and 1 Zr at 3.18 Å", "Zr2": "12 Mn at 2.93 to 3.13 Å and 4 Zr (2 at 3.15, 1 at 3.18 and 1 at 3.21 Å)", "Zr3": "12 Mn at 2.89 to 3.22 Å, 1 W at 3.06 Å and 3 Zr (2 at 3.15 and 1 at 3.21 Å)", "W": "12 Mn at 2.83 to 3.06 Å and 4 Zr at 3.06 to 3.15 Å", "Mn1, Mn5 and Mn6": "6 Mn at 2.47 to 2.67 Å, 5 Zr at 2.89 to 3.22 Å and 1 W at 2.83 to 2.99 Å [icosahedron]", "Mn2, Mn3 and Mn7": "6 Mn at 2.46 to 2.68 Å, 2 W at 2.86 to 3.06 Å and 4 Zr at 2.87 to 3.13 Å [icosahedron]", "Mn4": "6 Mn at 2.46 to 2.60 Å, 3 W (1 at 2.90, 1 at 3.02 and 1 at 3.06 Å) and 3 Zr (1 at 2.98, 1 at 2.99 and 1 at 3.00 Å) [icosahedron]", "Mn8": "6 Mn at 2.51 to 2.68 Å and 6 Zr at 2.98 to 3.03 Å [icosahedron]"}, "lowest_mixture_of_other_formulas": [{"formula": "ZrMn2", "space_group": "P6_3/mmc", "share_of_atoms": 0.75, "formation_energy_eV_per_atom": -0.171, "structure_is_from": "the Materials Project"}, {"formula": "Mn", "share_of_atoms": 0.167}, {"formula": "W", "share_of_atoms": 0.083}], "energy_above_that_mixture_meV_per_atom": 90}, "structure": {"cell": {"a": 5.073, "b": 5.11, "c": 8.864, "alpha": 73.61, "beta": 73.61, "gamma": 60.68}, "sites": [["Zr", "1a", 0, 0, 0], ["Zr", "1a", 0.1196, 0.128, 0.6207], ["Zr", "1a", 0.504, 0.5013, 0.4825], ["W", "1a", 0.6223, 0.62, 0.117], ["Mn", "1a", 0.0694, 0.5749, 0.8177], ["Mn", "1a", 0.0874, 0.5533, 0.2987], ["Mn", "1a", 0.0941, 0.0522, 0.2946], ["Mn", "1a", 0.3147, 0.3175, 0.0578], ["Mn", "1a", 0.5702, 0.0746, 0.8144], ["Mn", "1a", 0.5769, 0.5815, 0.814], ["Mn", "1a", 0.5932, 0.0462, 0.3013], ["Mn", "1a", 0.811, 0.8119, 0.5557]], "relaxed_in": "r²SCAN", "before_relaxation": {"source": "a calculated one from the Alexandria database", "space_group": "R3m", "cell": {"a": 4.912, "c": 24.142}, "sites": [["Zr", "3a", 0, 0, 0], ["Zr", "3a", 0, 0, 0.1261], ["Zr", "3a", 0, 0, 0.5027], ["W", "3a", 0, 0, 0.6261], ["Mn", "3a", 0, 0, 0.3134], ["Mn", "3a", 0, 0, 0.8138], ["Mn", "9b", 0.1658, 0.8342, 0.8991], ["Mn", "9b", 0.1677, 0.8323, 0.395]]}}, "notes_on_the_results": {"notes": ["The crystal's relaxation began in space group R3m with 12 atoms in the primitive cell, and didn't keep that symmetry.", "The magnetic order is undecided, since the lowest states are too close to rank with confidence.", "Against the structure on which the magnetic orders were first compared, the lowest one's relaxation strains the crystal by up to 2.1% and shifts atoms by up to 0.12 Å."]}, "run_times": {"relaxation_and_ground_state": ["The learned potential PET-OMat, first guess at the structure, which DFT may not use (12 atoms): 12 s on 4 vCPUs (AMD EPYC).", "r²SCAN single point (12 atoms, 64 k-points, spin-polarised): 2.0 min on 4 vCPUs (Intel Xeon).", "r²SCAN relaxation, 11 runs (spin-polarised): from 13 s (12 atoms, 196 k-points, 4 steps) to 2.3 min (12 atoms, 196 k-points, 7 steps) on 16 vCPUs, summing to 16 min.", "r²SCAN single point, 9 runs (12 atoms, 256 k-points, spin-polarised, light settings): 39 to 67 s each on 4 vCPUs (Intel Xeon), summing to 8.1 min.", "r²SCAN single point, 50 runs (spin-polarised): from 11 s (12 atoms, 256 k-points, light settings) to 1.8 min (12 atoms, 500 k-points) on 16 vCPUs, summing to 26 min.", "r²SCAN single point with band energies, 2 runs (12 atoms, 500 k-points, spin-polarised): 2.5 min (bands at 298 k-points) and 2.8 min (bands at 297 k-points) on 16 vCPUs (Intel Xeon).", "r²SCAN single point with density of states (12 atoms, 108 k-points, 864-point k-mesh for the density of states, spin-polarised): 84 s on 16 vCPUs (Intel Xeon).", "r²SCAN+SOC single point with density of states (12 atoms, 108 k-points, 864-point k-mesh for the density of states): 2.7 min on 16 vCPUs (AMD EPYC).", "Together these used 14 vCPU-hours."]}}